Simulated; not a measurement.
{"formula": "Mn2Fe(PO4)3", "space_group": "C2/c", "property": "orbital make-up of the electronic states", "method": {"name": "r²SCAN+U (U = 1.7 eV on Mn and 2.5 eV on Fe), with Löwdin's projections of the states", "program": "our DFT code", "known_error": "In our tests on eleven compounds of Cr to Ni, VASP's U, which acts on other orbitals than our DFT code's, gave the d states 1 to 9 points more of the valence edge, in one made the lowest empty state another band's, and moved the d states' centre up by up to 0.4 eV and the anion's p down by up to 0.6 in the five where those were compared, while another choice of orbitals often changes a share by 10 to 60% of itself."}, "notes": ["Our DFT code projects the states on free atoms' orbitals, made orthogonal by Löwdin's method, and our own script averages over energy, so counts and shares are approximate.", "A shell's centre is the mean energy of the middle 80% of its filled states, over all its element's atoms, and its marks are the means around their 10% and 90% points. Its count includes its share of the bonds, so a formally empty shell has one too.", "What a shell has below the lowest energy that is counted, as in the 2s bands of N, O and F, is left out, so its count can be short.", "Energies are from the valence-band top, and states are counted down to −12 eV. A shell may have gaps between its marks, so its centre is a mean and needn't be a level. Weight in a distant band can pull a mark far out, and the centre too.", "The U lowers the filled states of the shell that it acts on and raises the empty ones, so these figures depend on its size.", "The shares of the highest filled and the lowest empty state are means over any states that are degenerate with them. Those within 0.3 eV can differ, since a flatter band nearby can outweigh that state.", "The rest of the states lies in shells that aren't named, such as most elements' outer s, or in no orbital, as between the atoms. Most metals' empty p shells aren't projected on, so their neighbours' counts and shares take in part of that weight.", "The remaining notes are on the crystal's structure and ground state.", "In our tests on oxides, the gap in r²SCAN with a U missed measured ones by 0.5 eV on average, and was about as often too wide as too narrow.", "r²SCAN+U can choose the wrong magnetic order, or give one to a crystal that really has none.", "With a U, an order of the d orbitals can distort a crystal far more than it really does."], "caution": "The crystal's structure or ground state is in some doubt; see the notes after the results.", "values": {"filled_shells": {"Mn 3d": {"electrons_per_atom": 4.9, "centre_eV": -3.83, "lower_mark_eV": -6.9, "upper_mark_eV": -1.0}, "Fe 3d": {"electrons_per_atom": 5.6, "centre_eV": -7.31, "lower_mark_eV": -9.1, "upper_mark_eV": -3.4}, "P 3p": {"electrons_per_atom": 1.0, "centre_eV": -6.01, "lower_mark_eV": -7.9, "upper_mark_eV": -3.0}, "O 2p": {"electrons_per_atom": 5.1, "centre_eV": -3.88, "lower_mark_eV": -7.7, "upper_mark_eV": -1.3}}, "shares_within_0.3_eV_of_the_valence_band_top_percent": {"O 2p": 55, "Mn 3d": 37, "Fe 3d": 3, "P 3p": 1, "the rest": 5}, "shares_within_0.3_eV_of_the_conduction_band_bottom_percent": {"Fe 3d": 80, "O 2p": 9, "Mn 3d": 8, "P 3p": 1, "the rest": 2}, "shares_of_the_highest_filled_state_percent": {"O 2p": 56, "Mn 3d": 39, "the rest": 5}, "shares_of_the_lowest_empty_state_percent": {"Fe 3d": 45, "Mn 3d": 35, "O 2p": 10, "P 3p": 1, "the rest": 9}, "other_spins_edge_below_the_valence_band_top_eV": 0.98, "other_spins_edge_above_the_conduction_band_bottom_eV": 2.45, "top_and_bottom_have_opposite_spins": false}, "structure": {"cell": {"a": 14.088, "b": 8.511, "c": 8.644, "beta": 124.43}, "sites": [["Mn", "8f", 0.1054, 0.2452, 0.1446], ["Fe", "4c", 0.25, 0.25, 0], ["P", "4e", 0, 0.5367, 0.25], ["P", "8f", 0.1509, 0.1001, 0.5502], ["O", "8f", 0.0365, 0.145, 0.5158], ["O", "8f", 0.0468, 0.4357, 0.1632], ["O", "8f", 0.1001, 0.3543, 0.8938], ["O", "8f", 0.1658, 0.1481, 0.3992], ["O", "8f", 0.1707, 0.0835, 0.0675], ["O", "8f", 0.24, 0.1677, 0.7512]], "relaxed_in": "r²SCAN+U (U = 1.7 eV on Mn and 2.5 eV on Fe)", "starting_structure": "a calculated one from the Alexandria database"}, "ground_state": {"method": "r²SCAN+U", "program": "our DFT code", "energy_above_hull_meV_per_atom": 76, "magnetic_order": "ferrimagnetic", "kind_of_order_is_decided_in_this_method": false}, "notes_on_the_results": {"notes": ["The remaining notes are on the crystal's structure and ground state.", "The crystal's relaxation began in space group R-3c with 36 atoms in the primitive cell, and didn't keep that symmetry.", "Another structure of this formula, one from the Materials Project in space group Pm, lies 63 meV per atom below the crystal.", "The magnetic order is undecided, since the lowest states are too close to rank with confidence.", "The gap depends on the order: in r²SCAN+U and on the same k-points, another state, with opposed spins and no net moment, has a gap that is 0.19 eV wider.", "The electrons with a U may settle in several states, and this is the lowest that a search found in this cell."]}, "run_times": {"this_property": ["Our DFT code, r²SCAN+U single point with density of states (36 atoms, 5×5×5 k-mesh, 9×9×9 k-mesh for the density of states, spin-polarised): 19 min on 16 vCPUs (Intel Xeon)."]}}